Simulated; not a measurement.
{"film": "amorphous SiOCN with 11% H", "guest": "W", "charge": "+1", "method": "Plane-wave PAW DFT in our DFT code, at Γ, in fixed periodic cells with one added atom of the guest. Many starts were proposed by a learned potential, and r²SCAN found every structure here, with a cutoff of 330 eV, coarse grids and a held total spin. Energies are single points at those structures, with a free spin and the program's search for lower electronic states, in r²SCAN, r²SCAN+rVV10 and PBEsol at 570 eV, and in HSE06 and DD-PBE0 at 510 eV. (The cutoffs are smooth, and the program's warnings quote their upper ends, 10% higher.) Another method may prefer another site, spin or path than r²SCAN's. DD-PBE0 is PBE0 with 1/ε∞ of exact exchange, here 0.36. A full shell with a wide gap was tested for a magnetic state only in r²SCAN. There is no spin–orbit coupling, and no thermal or zero-point term. A cell's highest filled and lowest empty Kohn–Sham levels are given where they lie at the guest, shifted for its images, which can put them outside the gap.", "cells": "The film is modelled by 5 periodic cells, with no surface, which were chosen from 12 for a low energy and a wide gap. Each was built from chosen groups, with no dangling bond, by Wooten, Winer and Weaire's bond switching on our own rough springs, at a chosen 2.25 g/cm³, so its chemistry is assumed, and a deposited film has more defects. The learned potential PET-MAD-S 1.6 then relaxed each, with or without a brief anneal, and kept whichever of 40 or more local disturbances lowered it, and r²SCAN+rVV10 relaxed it to zero stress. This record uses 3 of them.", "check_against_measurements": "This film and charge haven't been checked. In the method's main check, which it missed, singly charged ions' barriers in SiO₂ and As₂Se₃ were about a quarter too low. Six looser comparisons were from 56% too low to 31% too high, and four disputed or doubtful measurements were missed by factors of 2 to 9.", "known_errors": "Cells' barriers scatter by a median 21% of their mean. A missed chain leaves a barrier too high, and a missed site too low. Searched twice as hard from another seed, 11 barriers under 2.8 eV moved by a mean of 7% (37% at worst). Higher ones are usually too high: 11 moved by a mean of 12% (39% at worst), mostly downwards. The RPA, at r²SCAN's structures, differed from 113 full shells' barriers by a mean of 4%, and VASP's r²SCAN from 14 barriers by 1%. In cells four times as large, 9 barriers at charge +1 moved by a mean of 1.4%, and 3 other saddles weren't found again. Real films have rarer and deeper traps, and other defects, than a few small cells do.", "film_alone": {"atoms_in_a_cell": {"Si": 40, "O": 40, "N": 18, "C": 10, "H": 14}, "density_g_per_cm3": 2.35, "r²SCAN_permittivity_at_Γ_as_a_median_of_three_cells": {"static": 4.79, "optical": 2.75}, "gap_at_Γ_eV": {"r²SCAN": 4.75, "r²SCAN+rVV10": 4.66, "PBEsol": 4.15, "HSE06": 5.63, "DD-PBE0": 7.36}}, "definitions": "A cell's barrier is the highest top on the lowest chain of hops found that takes the guest from its lowest site to a site at least 10 Å away, and counts from the lowest site. The search, in r²SCAN, pulled the guest from the low sites in many directions, ran elastic bands between some of them, converged the saddles that mattered, and relaxed to both sides of each. The other methods were run only at the first site and r²SCAN's one or two highest tops, so they can miss their own highest. It's that atom's own barrier, with no field and no other defect. The charge is the whole cell's, and the barrier has no correction for its images. The film's strain energy is that of its atoms as they stand, with the guest taken away, over the untouched film. Its lasting change compares the last site with the first, each emptied and relaxed. Two of the film's atoms count as bonded up to 0.33 Å over their covalent radii's sum, unless both are Si, Ge, B or P and they share two or more N, O or C neighbours. A bond is listed as broken or made only if their distance also changes by over 0.5 Å, and a metal's contacts with metals, Si or Ge aren't listed.", "this_charge's_mean_energy_over_the_stablest_at_mid-gap_eV": {"r²SCAN": 0.45, "HSE06": 0.32}, "methods_spread_percent_of_r²SCAN's": 2, "methods_agree_on_the_cells'_order": false, "rates": {"about": "log₁₀ of the rate a second of such a move, from each method's mean barrier, with an assumed prefactor of 10¹³ a second, no field, and the film and the charge unchanged. An error of 0.2 eV is 1.5 powers of ten at 400 °C.", "100 °C": {"r²SCAN": -35.8, "r²SCAN+rVV10": -35.5, "PBEsol": -34.5, "HSE06": -35.4, "DD-PBE0": -35.5, "r²SCAN's_slowest_and_fastest_cells": [-40.3, -32.7]}, "400 °C": {"r²SCAN": -14.0, "r²SCAN+rVV10": -13.9, "PBEsol": -13.4, "HSE06": -13.8, "DD-PBE0": -13.9, "r²SCAN's_slowest_and_fastest_cells": [-16.6, -12.3]}}, "by_cell": {"cell 1": {"search": "17 paths that a learned potential proposed, 1228 pulls (374 of them drawing together atoms of the film that had lost a bond) and 31 bands met 537 sites and 129 converged saddles, in 45,115 force calls, of which the last 7,164 gained little or nothing. It had gone on from a lower site that was found after it first ended.", "r²SCAN": {"lowest_site": {"film's_bonds_changed": {"broken": {"Si–O": 1, "Si–N": 1, "Si–C": 1, "C–H": 1}, "made": {"Si–C": 1, "Si–H": 1}}, "neighbours_Å": "O 1.85, N 1.88, C 2.01, Si 2.52", "guest's_Bader_charge_e": 1.63, "cell's_moment_μB": 1.0, "guest's_Hirshfeld_moment_μB": 0.78, "highest_filled_level": {"over_the_film's_valence_edge_eV": -0.02, "share_on_the_guest": 0.58}, "lowest_empty_level": {"over_the_film's_valence_edge_eV": 1.62, "share_on_the_guest": 0.53}, "film's_strain_energy_eV": 9.17, "atoms_within_3.6_Å_of_the_guest_xyz": "O -1.41 -0.92 -0.75; N 0.65 1.74 0.32; C 1.30 -1.45 0.49; Si -1.82 -0.06 1.74; Si -1.99 -2.35 -0.02; Si 1.85 1.90 1.68; Si 2.04 -1.00 2.17; H -2.81 0.86 1.13; Si 2.73 -1.37 -0.78; Si 0.19 3.33 -0.36; Si 0.67 -3.21 0.76; N 2.79 0.50 1.92; H 3.07 1.14 -1.06; O -0.79 -3.40 0.14; O -1.38 0.42 3.21; C -2.59 -1.79 1.72"}, "highest_top": {"distance_from_the_lowest_site_Å": 3.3, "film's_bonds_changed_since_then": {"broken": {"Si–C": 2, "Si–H": 1}, "made": {"Si–O": 1, "Si–N": 1, "Si–C": 1}}, "neighbours_Å": "H 1.70, C 1.80, O 2.29, O 2.31, Si 2.31", "guest's_Bader_charge_e": 0.91, "cell's_moment_μB": 1.0, "guest's_Hirshfeld_moment_μB": 0.86, "highest_filled_level": {"over_the_film's_valence_edge_eV": 0.38, "share_on_the_guest": 0.67}, "lowest_empty_level": {"over_the_film's_valence_edge_eV": 2.0, "share_on_the_guest": 0.45}, "film's_strain_energy_eV": 7.85, "atoms_within_3.6_Å_of_the_guest_xyz": "H -0.40 1.03 1.29; C -1.40 0.51 -1.01; O 1.03 -0.80 -1.89; O 1.98 -1.10 0.44; Si -1.02 -0.66 1.97; Si 0.02 0.43 -2.42; O 1.12 2.60 0.28; Si 2.49 -0.80 -1.12; N 0.65 -0.89 2.66; H -2.30 0.77 -1.56; Si 2.21 -0.52 2.00; O 0.78 1.87 -2.42; Si 1.84 2.33 -1.23; O -1.68 -2.14 1.79; O 2.80 0.97 1.67; C 3.12 0.90 -1.18; O -2.00 0.24 2.82"}, "hops": [{"top_eV": 3.42, "neighbours_at_the_top_Å": "O 1.72, N 2.25, Si 2.47", "next_site_eV": 1.34, "neighbours_there_Å": "N 1.70, N 2.27, Si 2.49, Si 2.55", "guest_moves_Å": 4.0, "film's_largest_move_Å": 2.2, "lesser_sites_passed": 14}, {"top_eV": 2.73, "top_is": "the highest point of a pull or a band, as no saddle converged", "neighbours_at_the_top_Å": "N 1.94, Si 2.40, N 2.48, O 2.60", "next_site_eV": 0.38, "neighbours_there_Å": "H 1.68, N 1.72, O 2.15, Si 2.35, N 2.39", "guest_moves_Å": 2.8, "film's_largest_move_Å": 2.7, "lesser_sites_passed": 7}, {"top_eV": 3.2, "neighbours_at_the_top_Å": "H 1.68, O 1.86, H 2.07, C 2.13, N 2.23", "next_site_eV": 1.01, "neighbours_there_Å": "H 1.69, C 1.84, O 1.90, Si 2.46, N 2.83", "guest_moves_Å": 2.5, "film's_largest_move_Å": 2.1, "lesser_sites_passed": 10}, {"top_eV": 3.49, "neighbours_at_the_top_Å": "H 1.70, C 1.80, O 2.29, O 2.31, Si 2.31", "next_site_eV": 1.27, "neighbours_there_Å": "H 1.66, C 1.86, O 2.36, O 2.41, Si 2.47, N 2.48", "guest_moves_Å": 2.9, "film's_largest_move_Å": 2.1, "lesser_sites_passed": 8}, {"top_eV": 2.74, "neighbours_at_the_top_Å": "H 1.63, C 1.90, O 2.35, N 2.36, N 2.90", "next_site_eV": 1.23, "neighbours_there_Å": "H 1.65, C 1.91, O 2.33, O 2.38, N 2.38, Si 2.50, N 2.87", "guest_moves_Å": 0.2, "film's_largest_move_Å": 3.1}, {"top_eV": 3.46, "neighbours_at_the_top_Å": "H 1.68, H 1.81, O 2.08, O 2.11, O 2.28, O 2.53, C 2.87", "next_site_eV": 1.43, "neighbours_there_Å": "H 1.63, C 2.19, O 2.24, N 2.31, O 2.62, N 2.72", "guest_moves_Å": 5.4, "film's_largest_move_Å": 2.6, "lesser_sites_passed": 10}], "film's_bonds_changed_at_the_end": {"broken": {"Si–C": 1, "Si–H": 1, "C–H": 1}, "made": {"Si–O": 1, "Si–N": 1, "Si–C": 1, "C–H": 1}}, "lasting_change_in_the_film_eV": -4.97}}, "cell 2": {"search": "9 paths that a learned potential proposed, 539 pulls (103 of them drawing together atoms of the film that had lost a bond) and 16 bands met 272 sites and 60 converged saddles, in 19,906 force calls, of which the last 7,789 gained little or nothing.", "r²SCAN": {"lowest_site": {"film's_bonds_changed": {"broken": {"Si–N": 1, "C–H": 1}}, "neighbours_Å": "H 1.70, N 1.98, C 2.12, O 2.24, N 2.35, O 2.36, Si 2.47", "guest's_Bader_charge_e": 1.6, "cell's_moment_μB": 1.0, "guest's_Hirshfeld_moment_μB": 0.79, "highest_filled_level": {"over_the_film's_valence_edge_eV": 0.01, "share_on_the_guest": 0.6}, "lowest_empty_level": {"over_the_film's_valence_edge_eV": 1.86, "share_on_the_guest": 0.59}, "film's_strain_energy_eV": 8.57, "atoms_within_3.6_Å_of_the_guest_xyz": "H -0.54 -0.79 1.41; N 0.69 -0.61 -1.75; C 1.78 -0.46 1.07; O -0.72 1.38 -1.61; N -1.80 1.39 0.58; O 0.54 1.80 1.42; Si -0.84 -2.32 -0.15; H 1.71 -1.29 1.77; Si 0.27 0.72 -2.75; Si -2.31 1.49 -1.09; H -2.47 1.05 1.27; Si 2.02 1.18 1.87; Si -0.79 2.73 1.22; Si 3.11 -0.92 -0.15; O 0.32 -3.27 0.60; C -2.65 -2.29 0.30; N -3.12 0.11 -1.62; H -2.80 -1.82 1.27"}, "highest_top": {"distance_from_the_lowest_site_Å": 9.9, "film's_bonds_changed_since_then": {"broken": {"N–H": 1}, "made": {"Si–N": 1, "C–H": 1}}, "neighbours_Å": "H 1.68, N 1.87, H 1.90", "guest's_Bader_charge_e": 1.44, "cell's_moment_μB": 3.0, "guest's_Hirshfeld_moment_μB": 2.37, "highest_filled_level": {"over_the_film's_valence_edge_eV": -0.17, "share_on_the_guest": 0.48}, "lowest_empty_level": {"over_the_film's_valence_edge_eV": 1.45, "share_on_the_guest": 0.46}, "film's_strain_energy_eV": 6.57, "atoms_within_3.6_Å_of_the_guest_xyz": "H -1.03 0.37 1.28; N 0.05 1.71 -0.76; H 0.58 -1.78 -0.31; C -0.10 -1.74 -1.30; H 2.76 -0.39 -0.59; H -0.04 -2.60 1.48; Si -0.29 1.68 -2.46; Si -1.72 -1.09 -2.25; H -0.36 -2.81 -1.19; Si 1.21 2.92 -0.16; N -1.18 0.35 -3.00; H -2.90 -0.49 1.49; O 2.55 2.10 0.11; Si 1.50 -2.00 -2.36; H -0.45 1.67 3.10; O 1.20 1.49 -3.05; N -3.07 -1.44 1.20"}, "hops": [{"top_eV": 3.03, "neighbours_at_the_top_Å": "H 1.69, H 1.75, C 1.91, O 2.32, H 2.43, N 2.51, O 2.52, Si 2.62, N 2.85", "next_site_eV": 1.24, "neighbours_there_Å": "H 1.70, H 1.70, C 1.82, O 2.15, O 2.26, H 2.27", "guest_moves_Å": 3.3, "film's_largest_move_Å": 2.0, "lesser_sites_passed": 1}, {"top_eV": 2.84, "neighbours_at_the_top_Å": "H 1.73, H 1.73, C 1.86, H 2.16, N 2.43, O 2.72", "next_site_eV": 1.56, "neighbours_there_Å": "H 1.66, H 1.68, C 1.89, N 2.27, O 2.56, O 2.75", "guest_moves_Å": 1.6, "film's_largest_move_Å": 0.8}, {"top_eV": 3.02, "neighbours_at_the_top_Å": "H 1.93, O 2.23, O 2.27", "next_site_eV": 0.34, "neighbours_there_Å": "H 1.71, N 1.96, N 2.23, O 2.32, O 2.38", "guest_moves_Å": 5.1, "film's_largest_move_Å": 2.6, "lesser_sites_passed": 9}, {"top_eV": 2.63, "neighbours_at_the_top_Å": "H 1.66, H 1.80, N 1.98, N 2.32", "next_site_eV": 1.14, "neighbours_there_Å": "H 1.66, H 1.66, N 1.98, N 2.08, N 2.30, H 2.40", "guest_moves_Å": 2.7, "film's_largest_move_Å": 2.2, "lesser_sites_passed": 2}, {"top_eV": 2.36, "neighbours_at_the_top_Å": "H 1.68, H 1.79, N 1.99, N 2.24, H 2.40", "next_site_eV": 1.46, "neighbours_there_Å": "H 1.69, N 1.97, H 2.27, N 2.33, N 2.39", "guest_moves_Å": 0.2, "film's_largest_move_Å": 2.0}, {"top_eV": 3.38, "top_is": "the highest point of a pull or a band, as no saddle converged", "neighbours_at_the_top_Å": "H 1.68, N 1.87, H 1.90", "next_site_eV": 1.97, "neighbours_there_Å": "H 1.70, N 1.89, C 2.00, H 2.37, Si 2.57", "guest_moves_Å": 2.3, "film's_largest_move_Å": 4.6}], "film's_bonds_changed_at_the_end": {"broken": {"Si–C": 1, "N–H": 1}, "made": {"Si–N": 1, "C–H": 1}}, "lasting_change_in_the_film_eV": 0.0}}, "cell 3": {"search": "5 paths that a learned potential proposed, 808 pulls (279 of them drawing together atoms of the film that had lost a bond) and 18 bands met 383 sites and 58 converged saddles, in 32,352 force calls, of which the last 658 gained little or nothing.", "r²SCAN": {"first_site": {"film's_bonds_changed": {"broken": {"Si–O": 2, "Si–C": 2, "C–H": 1}, "made": {"Si–C": 2, "Si–O": 1}}, "neighbours_Å": "H 1.69, O 1.85, C 2.13, O 2.31, O 2.48, Si 2.52", "guest's_Bader_charge_e": 1.67, "cell's_moment_μB": 1.0, "guest's_Hirshfeld_moment_μB": 0.77, "highest_filled_level": {"over_the_film's_valence_edge_eV": 0.49, "share_on_the_guest": 0.58}, "lowest_empty_level": {"over_the_film's_valence_edge_eV": 1.74, "share_on_the_guest": 0.6}, "film's_strain_energy_eV": 7.67, "atoms_within_3.6_Å_of_the_guest_xyz": "H 1.26 -0.24 1.10; O 1.31 -0.24 -1.29; C -0.62 1.84 -0.88; O -2.23 -0.04 -0.63; O -1.11 -1.61 1.53; Si 0.67 1.83 1.61; H 0.21 2.42 -1.31; Si -2.03 1.17 -1.82; O -1.59 0.61 2.67; O -0.64 2.86 1.68; Si -1.56 3.02 0.32; O 1.03 1.24 3.11; Si 2.63 -0.23 -2.31; Si -1.49 -0.95 3.09; O 1.75 2.94 1.05"}, "highest_top": {"distance_from_the_lowest_site_Å": 7.0, "film's_bonds_changed_since_then": {"broken": {"Si–C": 2, "Si–O": 1}, "made": {"Si–O": 3, "Si–C": 2, "C–H": 1}}, "neighbours_Å": "N 2.11, Si 2.20, O 2.24, N 2.27, N 2.33, C 2.68", "guest's_Bader_charge_e": 0.69, "cell's_moment_μB": 1.0, "guest's_Hirshfeld_moment_μB": 0.84, "highest_filled_level": {"over_the_film's_valence_edge_eV": 1.72, "share_on_the_guest": 0.6}, "lowest_empty_level": {"over_the_film's_valence_edge_eV": 3.28, "share_on_the_guest": 0.55}, "film's_strain_energy_eV": 3.28, "atoms_within_3.6_Å_of_the_guest_xyz": "N -0.23 0.86 1.91; Si 0.19 1.38 -1.70; O 1.02 -1.98 0.24; N -1.58 0.05 -1.63; N 1.30 -0.06 -1.93; C -0.98 2.49 -0.12; Si -1.69 1.70 1.36; H 2.23 0.26 -1.67; H -1.49 -2.12 -1.06; N -2.91 0.52 0.93; Si 1.03 2.15 2.01; Si -0.33 -0.43 3.08; Si -3.12 0.54 -0.87; O 0.75 -1.61 2.91; Si 2.69 -2.05 0.72; Si 0.20 -3.47 -0.12; O 2.26 1.24 2.37; O 1.75 2.73 -1.37; O -1.79 -1.07 2.84; Si 0.57 3.47 -0.33; Si -1.55 -0.82 -3.12"}, "hops": [{"top_eV": 3.38, "top_is": "the highest point of a pull or a band, as no saddle converged", "neighbours_at_the_top_Å": "H 1.68, O 1.88, O 2.16, O 2.44", "next_site_eV": 0.43, "neighbours_there_Å": "H 1.66, O 1.78, C 2.07, O 2.29, Si 2.60", "guest_moves_Å": 0.5, "film's_largest_move_Å": 2.1}, {"top_eV": 3.31, "top_is": "the highest point of a pull or a band, as no saddle converged", "neighbours_at_the_top_Å": "O 1.85, O 2.12, C 2.14, Si 2.32", "next_site_eV": 1.07, "neighbours_there_Å": "O 1.68, C 2.13, O 2.30, Si 2.55, Si 2.58", "guest_moves_Å": 1.5, "film's_largest_move_Å": 3.5, "lesser_sites_passed": 4}, {"top_eV": 3.66, "neighbours_at_the_top_Å": "O 2.06, C 2.19, O 2.25, N 2.46, Si 2.49, O 2.85", "next_site_eV": 1.9, "neighbours_there_Å": "O 1.84, C 2.13, O 2.17, H 2.22, Si 2.44, Si 2.47", "guest_moves_Å": 3.6, "film's_largest_move_Å": 2.2, "lesser_sites_passed": 10}, {"top_eV": 3.95, "neighbours_at_the_top_Å": "N 2.11, Si 2.20, O 2.24, N 2.27, N 2.33, C 2.68", "next_site_eV": 0.91, "neighbours_there_Å": "N 1.73, H 1.74, O 2.13, N 2.25, O 2.45, Si 2.75", "guest_moves_Å": 7.3, "film's_largest_move_Å": 2.4, "lesser_sites_passed": 15}, {"top_eV": 3.28, "neighbours_at_the_top_Å": "H 1.67, N 1.92, N 2.03, O 2.15, O 2.31", "next_site_eV": 0.29, "neighbours_there_Å": "H 1.68, O 1.86, N 1.92, N 1.96, O 2.29", "guest_moves_Å": 0.3, "film's_largest_move_Å": 1.9, "lesser_sites_passed": 1}, {"top_eV": 3.17, "neighbours_at_the_top_Å": "H 1.69, N 1.98, H 2.29, H 2.37, O 2.47", "next_site_eV": 2.11, "neighbours_there_Å": "H 1.68, N 2.03, H 2.03, H 2.04, O 2.07, N 2.51", "guest_moves_Å": 2.9, "film's_largest_move_Å": 3.9, "lesser_sites_passed": 5}], "film's_bonds_changed_at_the_end": {"broken": {"Si–C": 2, "Si–O": 1, "N–H": 1}, "made": {"Si–O": 2, "Si–C": 2, "C–H": 1}}, "lasting_change_in_the_film_eV": -2.67}}}, "doubts": ["Some of these results are doubtful; see the notes after them."], "notes_on_the_results": {"doubts": ["At the highest top in cell 2, the state in r²SCAN, r²SCAN+rVV10, PBEsol, HSE06 and DD-PBE0 has a moment of about 3 μB, but the structure was found with 1.", "The highest top in cell 2 is the highest point of a pull or a band, as no saddle converged, so it's rough.", "In cell 2 the single points put the barrier far from the search's own, so an electronic state probably differs.", "The search in cell 3 was still finding lower chains or sites near its end."]}, "run_times": ["further relaxations at one charge, in r²SCAN at the searches' cutoff, in our DFT code, 3 runs (123 atoms): 193 to 207 s each on one H100.", "a stretch of the search for hops, in r²SCAN at the searches' cutoff, in our DFT code, 13 runs (123 atoms): 51 to 4,269 s each on one H100.", "searches for saddles and their ends with a learned potential, and not DFT, 8 runs (123 atoms): 757 to 1,022 s each on one shared H100.", "saddles from proposed paths, in r²SCAN at the searches' cutoff, in our DFT code, 4 runs (123 atoms): 421 to 723 s each on one H100.", "bands that could complete a lower chain, in r²SCAN at the searches' cutoff, in our DFT code, 3 runs (123 atoms): 173 to 317 s each on one H100.", "relaxations of the film with the guest taken out, in r²SCAN at the searches' cutoff, in our DFT code, 4 runs (122 atoms): 270 to 445 s each on 4 vCPUs (AMD EPYC 9755).", "single points in r²SCAN, with the search for lower states, in our DFT code, 11 runs (122 to 123 atoms): 61 to 929 s each on 8 vCPUs (AMD EPYC 9755).", "single points in r²SCAN, then r²SCAN+rVV10, then PBEsol, with the search for lower states, in our DFT code, 7 runs (123 atoms): 195 to 544 s each on 8 vCPUs (AMD EPYC 9755).", "single points in HSE06, then DD-PBE0, with the search for lower states, in our DFT code, 7 runs (123 atoms): 26 to 62 s each on one H100."]}